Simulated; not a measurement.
{"formula": "K2ZrGe2O7", "space_group": "C2/c", "property": "refractive index and optical absorption", "method": {"name": "r²SCAN by independent particles, moved to HSE06's gap, without excitons, local fields, phonons or spin–orbit coupling", "program": "dft", "known_error": "In our tests on 54 crystals with direct gaps over 1.2 eV, it missed the refractive index measured below the gap by 3% on average, while Abbe numbers were about a quarter too high, and absorption near the edge was often only half the measured."}, "notes": ["The remaining notes are on the crystal's structure and ground state.", "The gap in r²SCAN is typically 20 to 30% too narrow, by our tests."], "values": {"refractive_index_at_long_wavelengths": 1.75, "electronic_permittivity": 3.06, "refractive_index_at_589_nm": 1.77, "refractive_index_at_589_nm_by_polarisation": {"perpendicular to the ab plane": 1.74, "along a": 1.78, "along b": 1.8}, "birefringence_at_long_wavelengths": 0.053, "birefringence_at_589_nm": 0.057, "abbe_number": 47, "onset_of_direct_absorption_at_1_per_μm_eV": 6.27, "onset_above_band_gap_eV": 0.33, "onset_of_direct_absorption_at_10_per_μm_eV": 6.71, "direct_absorption_at_589_nm_per_μm": 0, "efficiency_of_an_ideal_solar_cell_0.5_μm_thick_by_direct_absorption_percent": 0.0}, "structure": {"cell": {"a": 9.992, "b": 5.56, "c": 12.964, "beta": 105.21}, "sites": [["K", "8f", 0.1502, 0.2088, 0.6795], ["Zr", "4c", 0.25, 0.25, 0], ["Ge", "8f", 0.0363, 0.2811, 0.3781], ["O", "4e", 0, 0.1391, 0.25], ["O", "8f", 0.1221, 0.4488, 0.8716], ["O", "8f", 0.1268, 0.3404, 0.1022], ["O", "8f", 0.1319, 0.0599, 0.4587]], "relaxed_in": "r²SCAN", "starting_structure": "a measured one from the Crystallography Open Database"}, "ground_state": {"method": "r²SCAN", "program": "dft", "energy_above_hull_meV_per_atom": 0, "magnetic_order": "none"}, "notes_on_the_results": {"notes": ["Every transition is moved up by 1.13 eV, which makes the least direct gap 5.97 eV, as in HSE06. The band gap in HSE06 is 5.94 eV, and without phonons nothing is absorbed between the two.", "The transition across r²SCAN's least direct gap, at Γ, is forbidden or nearly so: its Kane energy 2|p|²/m is under 0.01 eV. The first transition at that point whose mean Kane energy is 1 eV or more lies 0.38 eV higher.", "Some polarisation reaches 1 per μm at 6.09 eV, and at 6.37 eV all of them do, a spread of 0.28 eV. The first polarisation lies at 6° from a and the last along b, 90° apart.", "Up to 13 eV, the mean ε₂, smoothed, has peaks of 4.6 at 7.6 eV and 3.2 at 10.4 eV.", "The onsets share the error of HSE06's gap. In our tests on crystals other than halides to which it gave 4 to 6 eV, HSE06 missed 14 measured band gaps by 0.4 eV on average, nearly always too narrow, and 28 edges of absorption by as much, either way."]}, "run_times": {"this_property": ["HSE06 single point with band energies (24 atoms, 15 k-points, bands at 6 k-points): 22 s on 16 vCPUs (AMD EPYC).", "r²SCAN single point with independent-particle optics, 2 runs (24 atoms, 50 k-points): 28 s (1 k-point for the optics, 57 empty bands) and 15 min (84 empty bands) on 4 vCPUs (AMD EPYC).", "Together these used 68 vCPU-minutes."]}}